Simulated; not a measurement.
{"material": "amorphous Y₀.₆B₀.₄O₁.₂₉N₀.₁₄ on 4H-SiC", "family": "amorphous insulators on GaN and silicon carbide", "design": {"channel": "4H-SiC", "host": "Y", "guest": "B", "share": 0.4, "nitrogen": 0.1}, "what": "one periodic stack of amorphous Y₀.₆B₀.₄O₁.₂₉N₀.₁₄ and 4H-SiC(0001), with two interfaces", "formula": "Y26B17C120H24N7O66Si120", "method": "Quenched from the melt with the learned potential PET-MAD, and partly relaxed in r²SCAN with the channel's inner planes held. The barriers use this stack's line-up, HSE06 edges for the channel, and dielectric-dependent PBE0 edges for the vibrating glass. The channel is two mirrored halves, whose backs are capped with hydrogen and face each other across a gap.", "check_against_measurements": {"summary": "Barriers for holes were compared with 18 photoemission values from three groups, mostly of simple oxides on GaN. A change of insulator within one group's values was 0.63 eV off, against 1.03 eV for predicting no change, but among the metal oxides alone it was hardly better than predicting no change. Barriers for electrons failed the same check (1.6 eV off, no better than no change), and oxynitrides, the interface's own dipole and the other properties are unchecked.", "properties": {"barrier for holes": {"bar": "missed, with an error in a change of 0.63 eV, where 0.5 was allowed and predicting no change gives 1.03", "least_change_taken_as_resolved": "0.65 eV"}}, "failed": {"barrier for electrons": "an error in a change of 1.63 eV, against a bar of 0.50 and 1.60 for predicting no change"}}, "known_limit": "Against 12 measured cases on GaN and SiC, ten of this method's conduction edges were within about 0.8 eV, as often high as low. MgO's was about 3 eV too low, and that of an oxide of Al and Ti 1.5 eV too high. So a change in the barrier for electrons between insulators was no better than predicting none.", "caveats": ["By our own rule, a cell is partly crystallised if its cations' strongest Bragg peak is over half a perfect crystal's. Glassy ones have 0.15 to 0.4 of it, and some lie between.", "The hybrid's gaps of these glasses can miss those of real films by about 2 eV either way. Silica's is 9.9 eV against a measured 8.9 (Afanas'ev and Stesmans, 2000), and MgO's barriers on GaN are 2.3 eV for holes and 0.1 for electrons, against a measured 1.2 and 2.8 (Supardan and colleagues, 2019)."], "quench_ps": 13.8, "partly_crystallised": false, "strongest_bragg_peak_of_the_cations": 0.225, "barriers_ev": {"electrons": 1.023, "holes": 1.847}, "r2scan_gap_at_one_k_point_ev": 2.573, "largest_force_left_ev_angstrom": 0.068, "structure_from_learned_potential": {"lattice_angstrom": [[9.228, 5.328, 0.0], [-9.228, 5.328, 0.0], [0.0, 0.0, 44.487]], "sites_fractional": [["Si", 0.9947, 0.5105, 0.6164], ["Si", 0.1686, 0.8391, 0.619], ["Si", 0.9988, 0.0118, 0.6194], ["Si", 0.1662, 0.3426, 0.6174], ["Si", 0.3349, 0.6705, 0.6169], ["Si", 0.3343, 0.1743, 0.6147], ["Si", 0.4964, 0.4993, 0.6125], ["Si", 0.6627, 0.8329, 0.6174], ["Si", 0.4968, 0.0002, 0.6155], ["Si", 0.6665, 0.3321, 0.6128], ["Si", 0.8319, 0.6705, 0.6133], ["Si", 0.8256, 0.1697, 0.616], ["C", 0.1659, 0.6712, 0.6032], ["C", 0.3314, 0.0044, 0.6026], ["C", 0.1665, 0.1738, 0.6029], ["C", 0.3319, 0.5035, 0.6013], ["C", 0.4994, 0.8355, 0.6019], ["C", 0.5011, 0.3351, 0.6002], ["C", 0.6643, 0.669, 0.6015], ["C", 0.8297, 0.0034, 0.6035], ["C", 0.6629, 0.1655, 0.6003], ["C", 0.8303, 0.5028, 0.6003], ["C", 0.0011, 0.8411, 0.604], ["C", 0.9951, 0.3387, 0.6039], ["Si", 0.1666, 0.6676, 0.5601], ["Si", 0.3325, 0.0003, 0.5597], ["Si", 0.1662, 0.1676, 0.56], ["Si", 0.3325, 0.5005, 0.5592], ["Si", 0.5001, 0.8337, 0.5596], ["Si", 0.4999, 0.3331, 0.5582], ["Si", 0.6662, 0.6675, 0.5589], ["Si", 0.8326, 0.0006, 0.5602], ["Si", 0.6661, 0.1657, 0.5585], ["Si", 0.8333, 0.5004, 0.5584], ["Si", 0.0012, 0.8358, 0.5604], ["Si", 0.9991, 0.3343, 0.5601], ["C", 0.1667, 0.5, 0.5454], ["C", 0.3333, 0.8333, 0.5454], ["C", 0.1667, 1.0, 0.5454], ["C", 0.3333, 0.3333, 0.5454], ["C", 0.5, 0.6667, 0.5454], ["C", 0.5, 0.1667, 0.5454], ["C", 0.6667, 0.5, 0.5454], ["C", 0.8333, 0.8333, 0.5454], ["C", 0.6667, 1.0, 0.5454], ["C", 0.8333, 0.3333, 0.5454], ["C", 0.0, 0.6667, 0.5454], ["C", 0.0, 0.1667, 0.5454], ["Si", 0.1667, 0.5, 0.5028], ["Si", 0.3333, 0.8333, 0.5028], ["Si", 0.1667, 1.0, 0.5028], ["Si", 0.3333, 0.3333, 0.5028], ["Si", 0.5, 0.6667, 0.5028], ["Si", 0.5, 0.1667, 0.5028], ["Si", 0.6667, 0.5, 0.5028], ["Si", 0.8333, 0.8333, 0.5028], ["Si", 0.6667, 1.0, 0.5028], ["Si", 0.8333, 0.3333, 0.5028], ["Si", 0.0, 0.6667, 0.5028], ["Si", 0.0, 0.1667, 0.5028], ["C", 0.1667, 0.6667, 0.4886], ["C", 0.3333, 0.0, 0.4886], ["C", 0.1667, 0.1667, 0.4886], ["C", 0.3333, 0.5, 0.4886], ["C", 0.5, 0.8333, 0.4886], ["C", 0.5, 0.3333, 0.4886], ["C", 0.6667, 0.6667, 0.4886], ["C", 0.8333, 0.0, 0.4886], ["C", 0.6667, 0.1667, 0.4886], ["C", 0.8333, 0.5, 0.4886], ["C", 0.0, 0.8333, 0.4886], ["C", 0.0, 0.3333, 0.4886], ["Si", 0.1667, 0.6667, 0.4462], ["Si", 0.3333, 0.0, 0.4462], ["Si", 0.1667, 0.1667, 0.4462], ["Si", 0.3333, 0.5, 0.4462], ["Si", 0.5, 0.8333, 0.4462], ["Si", 0.5, 0.3333, 0.4462], ["Si", 0.6667, 0.6667, 0.4462], ["Si", 0.8333, 0.0, 0.4462], ["Si", 0.6667, 0.1667, 0.4462], ["Si", 0.8333, 0.5, 0.4462], ["Si", 0.0, 0.8333, 0.4462], ["Si", 0.0, 0.3333, 0.4462], ["C", 1.0, 0.5, 0.4322], ["C", 0.1667, 0.8333, 0.4322], ["C", 0.0, 0.0, 0.4322], ["C", 0.1667, 0.3333, 0.4322], ["C", 0.3333, 0.6667, 0.4322], ["C", 0.3333, 0.1667, 0.4322], ["C", 0.5, 0.5, 0.4322], ["C", 0.6667, 0.8333, 0.4322], ["C", 0.5, 1.0, 0.4322], ["C", 0.6667, 0.3333, 0.4322], ["C", 0.8333, 0.6667, 0.4322], ["C", 0.8333, 0.1667, 0.4322], ["Si", 1.0, 0.5, 0.3896], ["Si", 0.1667, 0.8333, 0.3896], ["Si", 0.0, 0.0, 0.3896], ["Si", 0.1667, 0.3333, 0.3896], ["Si", 0.3333, 0.6667, 0.3896], ["Si", 0.3333, 0.1667, 0.3896], ["Si", 0.5, 0.5, 0.3896], ["Si", 0.6667, 0.8333, 0.3896], ["Si", 0.5, 1.0, 0.3896], ["Si", 0.6667, 0.3333, 0.3896], ["Si", 0.8333, 0.6667, 0.3896], ["Si", 0.8333, 0.1667, 0.3896], ["C", 0.1667, 0.6667, 0.3754], ["C", 0.3333, 0.0, 0.3754], ["C", 0.1667, 0.1667, 0.3754], ["C", 0.3333, 0.5, 0.3754], ["C", 0.5, 0.8333, 0.3754], ["C", 0.5, 0.3333, 0.3754], ["C", 0.6667, 0.6667, 0.3754], ["C", 0.8333, 0.0, 0.3754], ["C", 0.6667, 0.1667, 0.3754], ["C", 0.8333, 0.5, 0.3754], ["C", 0.0, 0.8333, 0.3754], ["C", 0.0, 0.3333, 0.3754], ["H", 0.1667, 0.6667, 0.3514], ["H", 0.3333, 0.0, 0.3514], ["H", 0.1667, 0.1667, 0.3514], ["H", 0.3333, 0.5, 0.3514], ["H", 0.5, 0.8333, 0.3514], ["H", 0.5, 0.3333, 0.3514], ["H", 0.6667, 0.6667, 0.3514], ["H", 0.8333, 0.0, 0.3514], ["H", 0.6667, 0.1667, 0.3514], ["H", 0.8333, 0.5, 0.3514], ["H", 0.0, 0.8333, 0.3514], ["H", 0.0, 0.3333, 0.3514], ["Si", 0.9997, 0.4987, 0.998], ["Si", 0.172, 0.8374, 0.9971], ["Si", 0.0043, 0.0071, 0.9991], ["Si", 0.1756, 0.335, 0.9986], ["Si", 0.3402, 0.6682, 0.9988], ["Si", 0.3325, 0.1596, 0.0031], ["Si", 0.5058, 0.5022, 0.0], ["Si", 0.6766, 0.8374, 0.0], ["Si", 0.4973, 0.9986, 0.0016], ["Si", 0.6637, 0.3295, 0.9983], ["Si", 0.8379, 0.6674, 0.999], ["Si", 0.8305, 0.1647, 0.9992], ["C", 0.1688, 0.6667, 0.0118], ["C", 0.3325, 0.9953, 0.0162], ["C", 0.1697, 0.1684, 0.0146], ["C", 0.3383, 0.5023, 0.0136], ["C", 0.5049, 0.8342, 0.0134], ["C", 0.5006, 0.3324, 0.0138], ["C", 0.6717, 0.6679, 0.014], ["C", 0.8379, 0.004, 0.0144], ["C", 0.6661, 0.1664, 0.0138], ["C", 0.8327, 0.4972, 0.0127], ["C", 0.0039, 0.8366, 0.0123], ["C", 0.0029, 0.3327, 0.0119], ["Si", 0.167, 0.6669, 0.0555], ["Si", 0.3324, 0.9983, 0.0575], ["Si", 0.1666, 0.1669, 0.0568], ["Si", 0.3339, 0.5004, 0.0563], ["Si", 0.5007, 0.8331, 0.0564], ["Si", 0.5006, 0.3336, 0.0566], ["Si", 0.6677, 0.6669, 0.0565], ["Si", 0.8342, 0.0008, 0.0566], ["Si", 0.6667, 0.167, 0.0565], ["Si", 0.8332, 0.4993, 0.0559], ["Si", 0.001, 0.8341, 0.0557], ["Si", 0.0006, 0.3333, 0.0556], ["C", 0.1667, 0.5, 0.0706], ["C", 0.3333, 0.8333, 0.0706], ["C", 0.1667, 1.0, 0.0706], ["C", 0.3333, 0.3333, 0.0706], ["C", 0.5, 0.6667, 0.0706], ["C", 0.5, 0.1667, 0.0706], ["C", 0.6667, 0.5, 0.0706], ["C", 0.8333, 0.8333, 0.0706], ["C", 0.6667, 1.0, 0.0706], ["C", 0.8333, 0.3333, 0.0706], ["C", 0.0, 0.6667, 0.0706], ["C", 0.0, 0.1667, 0.0706], ["Si", 0.1667, 0.5, 0.1132], ["Si", 0.3333, 0.8333, 0.1132], ["Si", 0.1667, 1.0, 0.1132], ["Si", 0.3333, 0.3333, 0.1132], ["Si", 0.5, 0.6667, 0.1132], ["Si", 0.5, 0.1667, 0.1132], ["Si", 0.6667, 0.5, 0.1132], ["Si", 0.8333, 0.8333, 0.1132], ["Si", 0.6667, 1.0, 0.1132], ["Si", 0.8333, 0.3333, 0.1132], ["Si", 0.0, 0.6667, 0.1132], ["Si", 0.0, 0.1667, 0.1132], ["C", 0.1667, 0.6667, 0.1274], ["C", 0.3333, 0.0, 0.1274], ["C", 0.1667, 0.1667, 0.1274], ["C", 0.3333, 0.5, 0.1274], ["C", 0.5, 0.8333, 0.1274], ["C", 0.5, 0.3333, 0.1274], ["C", 0.6667, 0.6667, 0.1274], ["C", 0.8333, 0.0, 0.1274], ["C", 0.6667, 0.1667, 0.1274], ["C", 0.8333, 0.5, 0.1274], ["C", 0.0, 0.8333, 0.1274], ["C", 0.0, 0.3333, 0.1274], ["Si", 0.1667, 0.6667, 0.1698], ["Si", 0.3333, 0.0, 0.1698], ["Si", 0.1667, 0.1667, 0.1698], ["Si", 0.3333, 0.5, 0.1698], ["Si", 0.5, 0.8333, 0.1698], ["Si", 0.5, 0.3333, 0.1698], ["Si", 0.6667, 0.6667, 0.1698], ["Si", 0.8333, 0.0, 0.1698], ["Si", 0.6667, 0.1667, 0.1698], ["Si", 0.8333, 0.5, 0.1698], ["Si", 0.0, 0.8333, 0.1698], ["Si", 0.0, 0.3333, 0.1698], ["C", 1.0, 0.5, 0.1838], ["C", 0.1667, 0.8333, 0.1838], ["C", 0.0, 0.0, 0.1838], ["C", 0.1667, 0.3333, 0.1838], ["C", 0.3333, 0.6667, 0.1838], ["C", 0.3333, 0.1667, 0.1838], ["C", 0.5, 0.5, 0.1838], ["C", 0.6667, 0.8333, 0.1838], ["C", 0.5, 1.0, 0.1838], ["C", 0.6667, 0.3333, 0.1838], ["C", 0.8333, 0.6667, 0.1838], ["C", 0.8333, 0.1667, 0.1838], ["Si", 1.0, 0.5, 0.2264], ["Si", 0.1667, 0.8333, 0.2264], ["Si", 0.0, 0.0, 0.2264], ["Si", 0.1667, 0.3333, 0.2264], ["Si", 0.3333, 0.6667, 0.2264], ["Si", 0.3333, 0.1667, 0.2264], ["Si", 0.5, 0.5, 0.2264], ["Si", 0.6667, 0.8333, 0.2264], ["Si", 0.5, 1.0, 0.2264], ["Si", 0.6667, 0.3333, 0.2264], ["Si", 0.8333, 0.6667, 0.2264], ["Si", 0.8333, 0.1667, 0.2264], ["C", 0.1667, 0.6667, 0.2406], ["C", 0.3333, 0.0, 0.2406], ["C", 0.1667, 0.1667, 0.2406], ["C", 0.3333, 0.5, 0.2406], ["C", 0.5, 0.8333, 0.2406], ["C", 0.5, 0.3333, 0.2406], ["C", 0.6667, 0.6667, 0.2406], ["C", 0.8333, 0.0, 0.2406], ["C", 0.6667, 0.1667, 0.2406], ["C", 0.8333, 0.5, 0.2406], ["C", 0.0, 0.8333, 0.2406], ["C", 0.0, 0.3333, 0.2406], ["H", 0.1667, 0.6667, 0.2646], ["H", 0.3333, 0.0, 0.2646], ["H", 0.1667, 0.1667, 0.2646], ["H", 0.3333, 0.5, 0.2646], ["H", 0.5, 0.8333, 0.2646], ["H", 0.5, 0.3333, 0.2646], ["H", 0.6667, 0.6667, 0.2646], ["H", 0.8333, 0.0, 0.2646], ["H", 0.6667, 0.1667, 0.2646], ["H", 0.8333, 0.5, 0.2646], ["H", 0.0, 0.8333, 0.2646], ["H", 0.0, 0.3333, 0.2646], ["Y", 0.3439, 0.0679, 0.8741], ["O", 0.7189, 0.6659, 0.9078], ["O", 0.608, 0.9675, 0.8222], ["O", 0.6565, 0.8139, 0.654], ["B", 0.2322, 0.0904, 0.737], ["Y", 0.3925, 0.8001, 0.7629], ["N", 0.241, 0.8061, 0.8741], ["O", 0.475, 0.0027, 0.9647], ["Y", 0.9868, 0.1542, 0.7631], ["O", 0.49, 0.4732, 0.6497], ["O", 0.7398, 0.8712, 0.8583], ["O", 0.393, 0.8578, 0.7093], ["O", 0.8536, 0.4336, 0.7452], ["Y", 0.6202, 0.3334, 0.7328], ["B", 0.2511, 0.398, 0.9009], ["O", 0.9922, 0.5365, 0.8317], ["O", 0.9111, 0.0739, 0.8121], ["O", 0.9963, 0.4178, 0.7046], ["O", 0.3617, 0.2056, 0.6526], ["B", 0.3384, 0.0049, 0.952], ["O", 0.9955, 0.5021, 0.9606], ["O", 0.354, 0.6702, 0.9613], ["N", 0.6975, 0.5658, 0.8211], ["N", 0.5971, 0.3437, 0.7851], ["Y", 0.9983, 0.0039, 0.8545], ["O", 0.0565, 0.2821, 0.8407], ["O", 0.6052, 0.5435, 0.7379], ["B", 0.8682, 0.5661, 0.667], ["O", 0.4973, 0.366, 0.6933], ["B", 0.8398, 0.6688, 0.8116], ["Y", 0.1381, 0.7656, 0.821], ["O", 0.9159, 0.8084, 0.8237], ["O", 0.0533, 0.6485, 0.7238], ["O", 0.8603, 0.8886, 0.7557], ["O", 0.1705, 0.0978, 0.7638], ["O", 0.0061, 0.0276, 0.9623], ["B", 0.9196, 0.1908, 0.8288], ["O", 0.3948, 0.4985, 0.9046], ["O", 0.0804, 0.8994, 0.8883], ["O", 0.9145, 0.6496, 0.7878], ["O", 0.7983, 0.1781, 0.6548], ["O", 0.8446, 0.6664, 0.9621], ["Y", 0.174, 0.6573, 0.9348], ["B", 0.7007, 0.2255, 0.6671], ["B", 0.5541, 0.591, 0.7584], ["O", 0.8242, 0.3132, 0.9084], ["O", 0.6791, 0.8023, 0.7148], ["B", 0.7864, 0.91, 0.7322], ["O", 0.1925, 0.3306, 0.9621], ["O", 0.2778, 0.5652, 0.7329], ["O", 0.6436, 0.9304, 0.7636], ["O", 0.6471, 0.1819, 0.6952], ["O", 0.2247, 0.8694, 0.7756], ["O", 0.6948, 0.8426, 0.9637], ["Y", 0.0125, 0.2176, 0.686], ["O", 0.2149, 0.2526, 0.9003], ["Y", 0.9652, 0.4022, 0.8689], ["Y", 0.9277, 0.8533, 0.9294], ["Y", 0.3718, 0.1278, 0.7901], ["O", 0.1442, 0.4353, 0.9024], ["Y", 0.5846, 0.5385, 0.8679], ["O", 0.005, 0.6524, 0.9011], ["O", 0.5454, 0.0882, 0.857], ["Y", 0.0278, 0.8086, 0.7505], ["O", 0.6105, 0.8999, 0.9], ["O", 0.9976, 0.0438, 0.6547], ["O", 0.7888, 0.1859, 0.7719], ["O", 0.3899, 0.0623, 0.9219], ["O", 0.3431, 0.6726, 0.6528], ["Y", 0.7804, 0.4895, 0.9272], ["B", 0.6546, 0.0949, 0.8383], ["O", 0.4545, 0.6241, 0.8494], ["Y", 0.6404, 0.1237, 0.9279], ["B", 0.446, 0.343, 0.6658], ["Y", 0.6129, 0.9428, 0.6888], ["O", 0.4412, 0.3744, 0.8214], ["O", 0.8029, 0.532, 0.6937], ["B", 0.1983, 0.4264, 0.7437], ["O", 0.5235, 0.0585, 0.7685], ["N", 0.8012, 0.2159, 0.8363], ["B", 0.6557, 0.0649, 0.7693], ["O", 0.9708, 0.5363, 0.6534], ["O", 0.1514, 0.3018, 0.7263], ["Y", 0.4047, 0.3089, 0.9339], ["O", 0.5671, 0.3593, 0.8986], ["O", 0.3295, 0.1308, 0.9665], ["N", 0.8865, 0.0176, 0.9001], ["N", 0.5028, 0.6413, 0.779], ["Y", 0.339, 0.0142, 0.6872], ["O", 0.5138, 0.5041, 0.9629], ["O", 0.649, 0.3182, 0.9608], ["Y", 0.0012, 0.2111, 0.9326], ["Y", 0.2043, 0.6273, 0.6908], ["Y", 0.4505, 0.8178, 0.8566], ["B", 0.9609, 0.4956, 0.7242], ["Y", 0.3169, 0.5025, 0.8123], ["O", 0.1856, 0.8481, 0.6555], ["Y", 0.7068, 0.837, 0.8058], ["O", 0.1656, 0.3605, 0.6534], ["O", 0.5018, 0.0061, 0.652], ["O", 0.1489, 0.9906, 0.7154], ["Y", 0.547, 0.6918, 0.9334], ["Y", 0.8291, 0.3995, 0.7952], ["O", 0.823, 0.6506, 0.6505], ["B", 0.7472, 0.9305, 0.8868], ["O", 0.6739, 0.3175, 0.6499], ["O", 0.8135, 0.1573, 0.9622], ["N", 0.2007, 0.8613, 0.9579], ["O", 0.8479, 0.0495, 0.7192], ["B", 0.5799, 0.4292, 0.8077], ["O", 0.1527, 0.396, 0.7737], ["O", 0.2261, 0.0293, 0.8322], ["B", 0.1093, 0.7838, 0.8872], ["O", 0.3133, 0.7165, 0.8116], ["O", 0.3794, 0.155, 0.7345], ["Y", 0.6485, 0.6192, 0.6874]]}, "structure_after_r2scan": {"lattice_angstrom": [[9.228, 5.328, 0.0], [-9.228, 5.328, 0.0], [0.0, 0.0, 44.487]], "sites_fractional": [["Si", 0.9944, 0.5078, 0.6165], ["Si", 0.1674, 0.8363, 0.619], ["Si", 0.9983, 0.008, 0.6194], ["Si", 0.165, 0.3401, 0.618], ["Si", 0.3351, 0.6686, 0.617], ["Si", 0.3334, 0.1719, 0.6149], ["Si", 0.4953, 0.4966, 0.6131], ["Si", 0.6625, 0.8304, 0.6174], ["Si", 0.4964, 0.9977, 0.6157], ["Si", 0.6661, 0.3298, 0.6133], ["Si", 0.8313, 0.6679, 0.6138], ["Si", 0.8252, 0.167, 0.6161], ["C", 0.1656, 0.6688, 0.6033], ["C", 0.331, 0.0025, 0.6028], ["C", 0.1659, 0.1716, 0.6031], ["C", 0.3311, 0.5011, 0.6016], ["C", 0.4992, 0.8336, 0.6018], ["C", 0.5007, 0.3331, 0.6005], ["C", 0.6637, 0.666, 0.6018], ["C", 0.8295, 0.0011, 0.6035], ["C", 0.6625, 0.1637, 0.6005], ["C", 0.8297, 0.5006, 0.6006], ["C", 0.9999, 0.8381, 0.604], ["C", 0.9946, 0.3367, 0.604], ["Si", 0.1665, 0.6671, 0.5602], ["Si", 0.3324, 1.0, 0.5598], ["Si", 0.1663, 0.1674, 0.5602], ["Si", 0.3324, 0.5, 0.5594], ["Si", 0.5001, 0.8334, 0.5597], ["Si", 0.5, 0.3328, 0.5585], ["Si", 0.666, 0.6669, 0.5592], ["Si", 0.8324, 0.0002, 0.5603], ["Si", 0.666, 0.1654, 0.5587], ["Si", 0.8331, 0.4999, 0.5587], ["Si", 0.0008, 0.8351, 0.5604], ["Si", 0.9991, 0.334, 0.5602], ["C", 0.1667, 0.5, 0.5454], ["C", 0.3333, 0.8333, 0.5454], ["C", 0.1667, 1.0, 0.5454], ["C", 0.3333, 0.3333, 0.5454], ["C", 0.5, 0.6667, 0.5454], ["C", 0.5, 0.1667, 0.5454], ["C", 0.6667, 0.5, 0.5454], ["C", 0.8333, 0.8333, 0.5454], ["C", 0.6667, 1.0, 0.5454], ["C", 0.8333, 0.3333, 0.5454], ["C", 0.0, 0.6667, 0.5454], ["C", 0.0, 0.1667, 0.5454], ["Si", 0.1667, 0.5, 0.5028], ["Si", 0.3333, 0.8333, 0.5028], ["Si", 0.1667, 1.0, 0.5028], ["Si", 0.3333, 0.3333, 0.5028], ["Si", 0.5, 0.6667, 0.5028], ["Si", 0.5, 0.1667, 0.5028], ["Si", 0.6667, 0.5, 0.5028], ["Si", 0.8333, 0.8333, 0.5028], ["Si", 0.6667, 1.0, 0.5028], ["Si", 0.8333, 0.3333, 0.5028], ["Si", 0.0, 0.6667, 0.5028], ["Si", 0.0, 0.1667, 0.5028], ["C", 0.1667, 0.6667, 0.4886], ["C", 0.3333, 0.0, 0.4886], ["C", 0.1667, 0.1667, 0.4886], ["C", 0.3333, 0.5, 0.4886], ["C", 0.5, 0.8333, 0.4886], ["C", 0.5, 0.3333, 0.4886], ["C", 0.6667, 0.6667, 0.4886], ["C", 0.8333, 0.0, 0.4886], ["C", 0.6667, 0.1667, 0.4886], ["C", 0.8333, 0.5, 0.4886], ["C", 0.0, 0.8333, 0.4886], ["C", 0.0, 0.3333, 0.4886], ["Si", 0.1667, 0.6667, 0.4462], ["Si", 0.3333, 0.0, 0.4462], ["Si", 0.1667, 0.1667, 0.4462], ["Si", 0.3333, 0.5, 0.4462], ["Si", 0.5, 0.8333, 0.4462], ["Si", 0.5, 0.3333, 0.4462], ["Si", 0.6667, 0.6667, 0.4462], ["Si", 0.8333, 0.0, 0.4462], ["Si", 0.6667, 0.1667, 0.4462], ["Si", 0.8333, 0.5, 0.4462], ["Si", 0.0, 0.8333, 0.4462], ["Si", 0.0, 0.3333, 0.4462], ["C", 1.0, 0.5, 0.4322], ["C", 0.1667, 0.8333, 0.4322], ["C", 0.0, 0.0, 0.4322], ["C", 0.1667, 0.3333, 0.4322], ["C", 0.3333, 0.6667, 0.4322], ["C", 0.3333, 0.1667, 0.4322], ["C", 0.5, 0.5, 0.4322], ["C", 0.6667, 0.8333, 0.4322], ["C", 0.5, 1.0, 0.4322], ["C", 0.6667, 0.3333, 0.4322], ["C", 0.8333, 0.6667, 0.4322], ["C", 0.8333, 0.1667, 0.4322], ["Si", 1.0, 0.5, 0.3896], ["Si", 0.1667, 0.8333, 0.3896], ["Si", 0.0, 0.0, 0.3896], ["Si", 0.1667, 0.3333, 0.3896], ["Si", 0.3333, 0.6667, 0.3896], ["Si", 0.3333, 0.1667, 0.3896], ["Si", 0.5, 0.5, 0.3896], ["Si", 0.6667, 0.8333, 0.3896], ["Si", 0.5, 1.0, 0.3896], ["Si", 0.6667, 0.3333, 0.3896], ["Si", 0.8333, 0.6667, 0.3896], ["Si", 0.8333, 0.1667, 0.3896], ["C", 0.1667, 0.6667, 0.3754], ["C", 0.3333, 0.0, 0.3754], ["C", 0.1667, 0.1667, 0.3754], ["C", 0.3333, 0.5, 0.3754], ["C", 0.5, 0.8333, 0.3754], ["C", 0.5, 0.3333, 0.3754], ["C", 0.6667, 0.6667, 0.3754], ["C", 0.8333, 0.0, 0.3754], ["C", 0.6667, 0.1667, 0.3754], ["C", 0.8333, 0.5, 0.3754], ["C", 0.0, 0.8333, 0.3754], ["C", 0.0, 0.3333, 0.3754], ["H", 0.1667, 0.6667, 0.3514], ["H", 0.3333, 0.0, 0.3514], ["H", 0.1667, 0.1667, 0.3514], ["H", 0.3333, 0.5, 0.3514], ["H", 0.5, 0.8333, 0.3514], ["H", 0.5, 0.3333, 0.3514], ["H", 0.6667, 0.6667, 0.3514], ["H", 0.8333, 0.0, 0.3514], ["H", 0.6667, 0.1667, 0.3514], ["H", 0.8333, 0.5, 0.3514], ["H", 0.0, 0.8333, 0.3514], ["H", 0.0, 0.3333, 0.3514], ["Si", 0.9995, 0.497, 0.9984], ["Si", 0.1719, 0.8352, 0.9971], ["Si", 0.003, 0.004, 0.9993], ["Si", 0.1724, 0.3329, 0.999], ["Si", 0.3412, 0.6662, 0.9993], ["Si", 0.332, 0.1581, 0.0027], ["Si", 0.5039, 0.4981, 0.0004], ["Si", 0.6746, 0.8358, 0.0006], ["Si", 0.4975, 0.9969, 0.0022], ["Si", 0.6638, 0.3273, 0.9987], ["Si", 0.837, 0.6652, 0.9994], ["Si", 0.8313, 0.1626, 0.9998], ["C", 0.1694, 0.6652, 0.0118], ["C", 0.3323, 0.9944, 0.0162], ["C", 0.1691, 0.1663, 0.0144], ["C", 0.3372, 0.4996, 0.0138], ["C", 0.5041, 0.8329, 0.014], ["C", 0.5001, 0.3296, 0.0139], ["C", 0.6704, 0.6656, 0.014], ["C", 0.8374, 0.0016, 0.0147], ["C", 0.6664, 0.1645, 0.014], ["C", 0.8325, 0.4957, 0.013], ["C", 0.0036, 0.8345, 0.0124], ["C", 0.0015, 0.3315, 0.0126], ["Si", 0.1671, 0.6666, 0.0555], ["Si", 0.3322, 0.9982, 0.0574], ["Si", 0.1666, 0.1665, 0.0566], ["Si", 0.3338, 0.4999, 0.0563], ["Si", 0.5005, 0.833, 0.0566], ["Si", 0.5003, 0.3329, 0.0566], ["Si", 0.6674, 0.6665, 0.0564], ["Si", 0.8343, 0.0004, 0.0567], ["Si", 0.6668, 0.1667, 0.0565], ["Si", 0.8329, 0.4988, 0.056], ["Si", 0.001, 0.8338, 0.0557], ["Si", 0.0003, 0.333, 0.0558], ["C", 0.1667, 0.5, 0.0706], ["C", 0.3333, 0.8333, 0.0706], ["C", 0.1667, 1.0, 0.0706], ["C", 0.3333, 0.3333, 0.0706], ["C", 0.5, 0.6667, 0.0706], ["C", 0.5, 0.1667, 0.0706], ["C", 0.6667, 0.5, 0.0706], ["C", 0.8333, 0.8333, 0.0706], ["C", 0.6667, 1.0, 0.0706], ["C", 0.8333, 0.3333, 0.0706], ["C", 0.0, 0.6667, 0.0706], ["C", 0.0, 0.1667, 0.0706], ["Si", 0.1667, 0.5, 0.1132], ["Si", 0.3333, 0.8333, 0.1132], ["Si", 0.1667, 1.0, 0.1132], ["Si", 0.3333, 0.3333, 0.1132], ["Si", 0.5, 0.6667, 0.1132], ["Si", 0.5, 0.1667, 0.1132], ["Si", 0.6667, 0.5, 0.1132], ["Si", 0.8333, 0.8333, 0.1132], ["Si", 0.6667, 1.0, 0.1132], ["Si", 0.8333, 0.3333, 0.1132], ["Si", 0.0, 0.6667, 0.1132], ["Si", 0.0, 0.1667, 0.1132], ["C", 0.1667, 0.6667, 0.1274], ["C", 0.3333, 0.0, 0.1274], ["C", 0.1667, 0.1667, 0.1274], ["C", 0.3333, 0.5, 0.1274], ["C", 0.5, 0.8333, 0.1274], ["C", 0.5, 0.3333, 0.1274], ["C", 0.6667, 0.6667, 0.1274], ["C", 0.8333, 0.0, 0.1274], ["C", 0.6667, 0.1667, 0.1274], ["C", 0.8333, 0.5, 0.1274], ["C", 0.0, 0.8333, 0.1274], ["C", 0.0, 0.3333, 0.1274], ["Si", 0.1667, 0.6667, 0.1698], ["Si", 0.3333, 0.0, 0.1698], ["Si", 0.1667, 0.1667, 0.1698], ["Si", 0.3333, 0.5, 0.1698], ["Si", 0.5, 0.8333, 0.1698], ["Si", 0.5, 0.3333, 0.1698], ["Si", 0.6667, 0.6667, 0.1698], ["Si", 0.8333, 0.0, 0.1698], ["Si", 0.6667, 0.1667, 0.1698], ["Si", 0.8333, 0.5, 0.1698], ["Si", 0.0, 0.8333, 0.1698], ["Si", 0.0, 0.3333, 0.1698], ["C", 1.0, 0.5, 0.1838], ["C", 0.1667, 0.8333, 0.1838], ["C", 0.0, 0.0, 0.1838], ["C", 0.1667, 0.3333, 0.1838], ["C", 0.3333, 0.6667, 0.1838], ["C", 0.3333, 0.1667, 0.1838], ["C", 0.5, 0.5, 0.1838], ["C", 0.6667, 0.8333, 0.1838], ["C", 0.5, 1.0, 0.1838], ["C", 0.6667, 0.3333, 0.1838], ["C", 0.8333, 0.6667, 0.1838], ["C", 0.8333, 0.1667, 0.1838], ["Si", 1.0, 0.5, 0.2264], ["Si", 0.1667, 0.8333, 0.2264], ["Si", 0.0, 0.0, 0.2264], ["Si", 0.1667, 0.3333, 0.2264], ["Si", 0.3333, 0.6667, 0.2264], ["Si", 0.3333, 0.1667, 0.2264], ["Si", 0.5, 0.5, 0.2264], ["Si", 0.6667, 0.8333, 0.2264], ["Si", 0.5, 1.0, 0.2264], ["Si", 0.6667, 0.3333, 0.2264], ["Si", 0.8333, 0.6667, 0.2264], ["Si", 0.8333, 0.1667, 0.2264], ["C", 0.1667, 0.6667, 0.2406], ["C", 0.3333, 0.0, 0.2406], ["C", 0.1667, 0.1667, 0.2406], ["C", 0.3333, 0.5, 0.2406], ["C", 0.5, 0.8333, 0.2406], ["C", 0.5, 0.3333, 0.2406], ["C", 0.6667, 0.6667, 0.2406], ["C", 0.8333, 0.0, 0.2406], ["C", 0.6667, 0.1667, 0.2406], ["C", 0.8333, 0.5, 0.2406], ["C", 0.0, 0.8333, 0.2406], ["C", 0.0, 0.3333, 0.2406], ["H", 0.1667, 0.6667, 0.2646], ["H", 0.3333, 0.0, 0.2646], ["H", 0.1667, 0.1667, 0.2646], ["H", 0.3333, 0.5, 0.2646], ["H", 0.5, 0.8333, 0.2646], ["H", 0.5, 0.3333, 0.2646], ["H", 0.6667, 0.6667, 0.2646], ["H", 0.8333, 0.0, 0.2646], ["H", 0.6667, 0.1667, 0.2646], ["H", 0.8333, 0.5, 0.2646], ["H", 0.0, 0.8333, 0.2646], ["H", 0.0, 0.3333, 0.2646], ["Y", 0.3467, 0.0407, 0.8737], ["O", 0.7291, 0.661, 0.9099], ["O", 0.621, 0.9421, 0.8225], ["O", 0.6571, 0.8111, 0.654], ["B", 0.2358, 0.075, 0.738], ["Y", 0.3817, 0.7759, 0.7617], ["N", 0.2461, 0.7857, 0.8757], ["O", 0.4756, 0.9995, 0.9652], ["Y", 0.9922, 0.1384, 0.7629], ["O", 0.4878, 0.4688, 0.6503], ["O", 0.7402, 0.8306, 0.8596], ["O", 0.3867, 0.8448, 0.7092], ["O", 0.8521, 0.4112, 0.7448], ["Y", 0.6224, 0.3292, 0.732], ["B", 0.2578, 0.3897, 0.9013], ["O", 0.9771, 0.523, 0.8331], ["O", 0.9238, 0.0599, 0.814], ["O", 0.9967, 0.4044, 0.7042], ["O", 0.3599, 0.2008, 0.6531], ["B", 0.3403, 0.0009, 0.952], ["O", 0.9963, 0.5014, 0.9611], ["O", 0.3592, 0.6685, 0.9619], ["N", 0.6898, 0.5521, 0.8193], ["N", 0.6057, 0.3255, 0.7848], ["Y", 0.9984, 0.9761, 0.8543], ["O", 0.0676, 0.2894, 0.837], ["O", 0.6083, 0.5372, 0.7388], ["B", 0.8679, 0.5617, 0.6673], ["O", 0.493, 0.3595, 0.6939], ["B", 0.8364, 0.6446, 0.8104], ["Y", 0.1336, 0.7471, 0.8202], ["O", 0.9175, 0.784, 0.8232], ["O", 0.0524, 0.6314, 0.725], ["O", 0.8469, 0.876, 0.759], ["O", 0.1738, 0.0826, 0.7648], ["O", 0.0045, 0.0206, 0.9624], ["B", 0.9295, 0.1802, 0.8286], ["O", 0.402, 0.4901, 0.9055], ["O", 0.0857, 0.8811, 0.8882], ["O", 0.9093, 0.6261, 0.7865], ["O", 0.7971, 0.1718, 0.655], ["O", 0.846, 0.6626, 0.9627], ["Y", 0.1803, 0.6479, 0.935], ["B", 0.6992, 0.218, 0.6672], ["B", 0.5532, 0.5853, 0.7583], ["O", 0.8331, 0.2975, 0.9096], ["O", 0.6776, 0.7931, 0.7147], ["B", 0.7605, 0.9028, 0.7366], ["O", 0.181, 0.3302, 0.9626], ["O", 0.2775, 0.55, 0.7314], ["O", 0.6424, 0.9181, 0.7546], ["O", 0.6463, 0.1741, 0.6953], ["O", 0.2156, 0.8453, 0.775], ["O", 0.6886, 0.8425, 0.9643], ["Y", 0.0083, 0.2026, 0.6863], ["O", 0.2209, 0.2445, 0.9017], ["Y", 0.9674, 0.3888, 0.8688], ["Y", 0.9407, 0.8472, 0.9301], ["Y", 0.3775, 0.1137, 0.7907], ["O", 0.1504, 0.4266, 0.902], ["Y", 0.6037, 0.5461, 0.8689], ["O", 0.0077, 0.6355, 0.9016], ["O", 0.5448, 0.0639, 0.8542], ["Y", 0.0203, 0.792, 0.75], ["O", 0.6133, 0.881, 0.8988], ["O", 0.998, 0.0348, 0.6549], ["O", 0.7873, 0.1601, 0.7731], ["O", 0.3959, 0.0588, 0.9217], ["O", 0.3456, 0.6711, 0.6529], ["Y", 0.7922, 0.4828, 0.9283], ["B", 0.6606, 0.0714, 0.8375], ["O", 0.4462, 0.5949, 0.8498], ["Y", 0.6454, 0.1109, 0.9289], ["B", 0.4438, 0.338, 0.6662], ["Y", 0.6095, 0.9319, 0.689], ["O", 0.433, 0.3507, 0.8161], ["O", 0.8044, 0.5283, 0.6945], ["B", 0.1973, 0.4119, 0.7424], ["O", 0.5198, 0.026, 0.7734], ["N", 0.8063, 0.1946, 0.8373], ["B", 0.6545, 0.0448, 0.768], ["O", 0.9713, 0.5329, 0.654], ["O", 0.1518, 0.2856, 0.7259], ["Y", 0.4204, 0.3045, 0.9326], ["O", 0.5875, 0.3631, 0.8984], ["O", 0.3308, 0.1283, 0.9661], ["N", 0.8894, 0.0016, 0.8989], ["N", 0.5021, 0.6357, 0.7791], ["Y", 0.3379, 0.0042, 0.6868], ["O", 0.5116, 0.4953, 0.9634], ["O", 0.6506, 0.314, 0.9611], ["Y", 0.0022, 0.2028, 0.9319], ["Y", 0.1999, 0.6133, 0.6897], ["Y", 0.4475, 0.7916, 0.855], ["B", 0.9608, 0.4791, 0.7243], ["Y", 0.3097, 0.4765, 0.8123], ["O", 0.1829, 0.8433, 0.6555], ["Y", 0.7157, 0.8143, 0.8057], ["O", 0.1618, 0.356, 0.6541], ["O", 0.5014, 0.0017, 0.6522], ["O", 0.1507, 0.9767, 0.7163], ["Y", 0.5531, 0.6839, 0.9344], ["Y", 0.8325, 0.3779, 0.7945], ["O", 0.8222, 0.646, 0.651], ["B", 0.7495, 0.9073, 0.8865], ["O", 0.6743, 0.3135, 0.6505], ["O", 0.8169, 0.1537, 0.9628], ["N", 0.2021, 0.8577, 0.9578], ["O", 0.8498, 0.0417, 0.7207], ["B", 0.5779, 0.4112, 0.8056], ["O", 0.1505, 0.3848, 0.7725], ["O", 0.2263, 0.0056, 0.8324], ["B", 0.1126, 0.7642, 0.8874], ["O", 0.3072, 0.6954, 0.8121], ["O", 0.3837, 0.1396, 0.7357], ["Y", 0.6486, 0.6161, 0.6875]]}, "definitions": "The barrier for holes is the channel's valence edge less the insulator's, and that for electrons is the insulator's conduction edge less the channel's. By our own rule, the glass's valence edge passes over one filled level for every 20 anions, which in oxides usually puts it 0.2 to 0.7 eV under the highest, and with nitrogen can put it further. Its conduction edge passes over up to as many empty levels that are spread over fewer than ten atoms.", "run_times": ["r²SCAN and HSE06 on the channel's crystal (8 atoms): 8 s on 16 vCPUs (Intel Xeon).", "melt, quench and vibrations of the glass with PET-MAD, 6 runs (109 atoms): 1,598 to 2,166 s each on 4 vCPUs (AMD EPYC).", "r²SCAN relaxation of the glass in the DFT code, 6 runs (109 atoms): 165 to 963 s each on 16 vCPUs (AMD EPYC, Intel Xeon).", "levels of the glass in the DFT code, once with HSE06 and twice with dielectric-dependent PBE0, 6 runs (109 atoms): 217 to 630 s each on 16 vCPUs (AMD EPYC, Intel Xeon).", "melt and quench of the insulator on the channel with PET-MAD, 10 runs (284 atoms): 657 to 2,037 s each on 16 vCPUs (AMD EPYC, Intel Xeon).", "r²SCAN relaxation of the stack in the DFT code, 10 runs (380 atoms): 227 to 508 s each on 16 vCPUs (AMD EPYC, Intel Xeon)."]}